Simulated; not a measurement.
{"formula": "Ag2CuNpO6", "space_group": "C2/m", "property": "orbital make-up of the electronic states", "method": {"name": "r²SCAN+U (U = 3 eV on Cu), with Löwdin's projections of the states", "program": "our DFT code", "known_error": "In our tests on eleven compounds of Cr to Ni, VASP's U, which acts on other orbitals than our DFT code's, gave the d states 1 to 9 points more of the valence edge, in one made the lowest empty state another band's, and moved the d states' centre up by up to 0.4 eV and the anion's p down by up to 0.6 in the five where those were compared, while another choice of orbitals often changes a share by 10 to 60% of itself."}, "notes": ["Our DFT code projects the states on free atoms' orbitals, made orthogonal by Löwdin's method, and our own script averages over energy, so counts and shares are approximate.", "A shell's centre is the mean energy of the middle 80% of its filled states, over all its element's atoms, and its marks are the means around their 10% and 90% points. Its count includes its share of the bonds, so a formally empty shell has one too.", "What a shell has below the lowest energy that is counted, as in the 2s bands of N, O and F, is left out, so its count can be short.", "Energies are from the Fermi level, and states are counted down to −12 eV. A shell may have gaps between its marks, so its centre is a mean and needn't be a level. Weight in a distant band can pull a mark far out, and the centre too.", "The U lowers the filled states of the shell that it acts on and raises the empty ones, so these figures depend on its size.", "In reality the 5f states of Np are much changed by spin–orbit coupling and by correlation, which are left out, so their figures are only a rough guide.", "Densities of states are of both spins, and are converged to about 5%, except beside narrow peaks and in dips. Those at the Fermi level are averaged over about 0.1 eV, so beside a steep edge they take in its tail.", "The rest of the states lies in shells that aren't named, such as most elements' outer s, or in no orbital, as between the atoms. Most metals' empty p shells aren't projected on, so their neighbours' counts and shares take in part of that weight.", "The d shell of Np is wide enough to take in part of the neighbours' states, so its weight in the filled states and at the Fermi level can be too high.", "The remaining notes are on the crystal's structure and ground state.", "r²SCAN+U can choose the wrong magnetic order, or give one to a crystal that really has none."], "caution": "The crystal's structure or ground state is in some doubt; see the notes after the results.", "structure": {"cell": {"a": 10.691, "b": 5.526, "c": 4.916, "beta": 114.63}, "sites": [["Ag", "4i", 0.2314, 0, 0.685], ["Cu", "2a", 0, 0, 0], ["Np", "2d", 0, 0.5, 0.5], ["O", "4i", 0.3273, 0, 0.1827], ["O", "8j", 0.0756, 0.2319, 0.2971]], "relaxed_in": "r²SCAN+U (U = 3 eV on Cu)", "starting_structure": "a calculated one from the Alexandria database"}, "values": {"filled_shells": {"Ag 4d": {"electrons_per_atom": 9.7, "centre_eV": -2.17, "lower_mark_eV": -4.1, "upper_mark_eV": -0.8}, "Cu 3d": {"electrons_per_atom": 9.1, "centre_eV": -4.27, "lower_mark_eV": -6.0, "upper_mark_eV": -2.3}, "Np 6d": {"electrons_per_atom": 1.8, "centre_eV": -4.61, "lower_mark_eV": -6.1, "upper_mark_eV": -2.1}, "Np 5f": {"electrons_per_atom": 3.6, "centre_eV": -2.75, "lower_mark_eV": -4.7, "upper_mark_eV": -0.8}, "O 2p": {"electrons_per_atom": 4.6, "centre_eV": -3.42, "lower_mark_eV": -5.6, "upper_mark_eV": -0.9}}, "states_at_the_fermi_level_per_eV_per_atom": 0.27, "mean_states_per_eV_per_atom_in_ranges_from_the_fermi_level": {"−1.5 to 0 eV": 0.85, "−0.3 to 0 eV": 0.4, "0 to 0.3 eV": 0.15, "0 to 1.5 eV": 0.42}, "shares_at_the_fermi_level_percent": {"O 2p": 56, "Ag 4d": 27, "Np 5f": 11, "Cu 3d": 4, "the rest": 3}, "states_at_the_fermi_level_per_eV_per_atom_of_its_element": {"Ag 4d": 0.36, "Cu 3d": 0.11, "Np 6d": 0.007, "Np 5f": 0.28, "O 2p": 0.25}}, "ground_state": {"method": "r²SCAN+U", "program": "our DFT code", "energy_above_hull_meV_per_atom": 78, "magnetic_order": "ferrimagnetic", "kind_of_order_is_decided_in_this_method": false}, "notes_on_the_results": {"notes": ["Within 1.5 eV of the Fermi level the density of states, per eV and atom and averaged over about 0.1 eV, is highest (1.34) at the lower end of that range. Within 1.5 eV of the Fermi level it is lowest (0.12) at +0.20 eV.", "The remaining notes are on the crystal's structure and ground state.", "The magnetic order is undecided, since the lowest states are too close to rank with confidence.", "The electrons with a U may settle in several states, and this is the lowest that a search found in this cell.", "The crystal comes out as a metal with its U, which suits insulators: a U favours moments, and an order of charges or orbitals that would open a gap can be missed."]}, "run_times": {"this_property": ["Our DFT code, r²SCAN+U single point with density of states (10 atoms, 8×8×8 k-mesh, 2,940-point k-mesh for the density of states, spin-polarised): 3.2 min on 16 vCPUs (Intel Xeon)."]}}